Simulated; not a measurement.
{"formula": "Tl2Zr3OF12", "space_group": "R-3m", "property": "lattice thermal conductivity", "of": {"temperature_K": 600}, "method": {"name": "the phonons' Boltzmann equation with three-phonon, four-phonon and isotope scattering, and wave-like tunnelling between branches, on forces from r²SCAN", "program": "The DFT code, phono3py 4.13 and FourPhonon 1.3, with our own scripts for the force constants", "known_error": "In our tests near 300 K, some in PBEsol, crystals that were too anharmonic for this method or had imaginary modes came out at 0.3 to 4 times the measured value."}, "notes": ["An element's sites are numbered in the order in which the structure lists them.", "Wavevectors q are in the reciprocal axes of the conventional cell.", "The vibrations are calculated without spin–orbit coupling, which can shift them with such heavy atoms.", "The remaining notes are on the crystal's structure and ground state.", "The gap of a halide in r²SCAN is typically 25 to 35% too narrow, by our tests."], "caution": "Some of these results are doubtful; see the notes after them.", "structure": {"cell": {"a": 7.742, "c": 29.855}, "sites": [["Tl", "3a", 0, 0, 0], ["Tl", "3b", 0, 0, 0.5], ["Tl", "6c", 0, 0, 0.1387], ["Zr", "18h", 0.1511, 0.8489, 0.2729], ["O", "6c", 0, 0, 0.2878], ["F", "18f", 0.3517, 0, 0], ["F", "18h", 0.1118, 0.8882, 0.5947], ["F", "18h", 0.1435, 0.8565, 0.2062], ["F", "18h", 0.1645, 0.8355, 0.9254]], "relaxed_in": "r²SCAN", "starting_structure": "a measured one from the Crystallography Open Database"}, "values": {"conductivity_W_per_m_K": null}, "ground_state": {"method": "r²SCAN", "program": "dft", "energy_above_hull_meV_per_atom": 0, "magnetic_order": "none"}, "notes_on_the_results": {"notes": ["The conductivity isn't settled, since at 600 K the calculated widths of its phonons are on average 10.1% of their frequencies, and we trust this perturbation theory only up to 8%. Without four-phonon scattering, whose calculated rates are unsure once they are so high, the mean width would be 6.6%. The fitted force constants give no imaginary phonon.", "The solution itself came to 0.75 W/(m K), as a mean over directions. That and the figures below may be far off, and count as no values. In our tests, crystals that were too anharmonic mostly came out at 0.4 to 0.9 times their measured conductivities, but CuI at 4 times. The force constants were fitted to the forces in 40 randomly displaced supercells, with Born charges found by perturbation theory with r²SCAN.", "By direction, the solution came to 0.85 W/(m K) in the plane of a and b, and 0.54 along c.", "The heat capacity is 2.76 MJ/(m³ K). In displacements as large as classical thermal motion's, the cubic forces are 22% of the harmonic ones. The strongest bonds set that figure, which says little of a loosely held atom. Over all the modes, most of which carry little heat, the phonons' widths are on average 10.1% of their frequencies, and would be 6.6% without four-phonon scattering. Four-phonon collisions make 22% of the scattering of those that carry the heat.", "Half of the heat is carried by phonons below 92 cm⁻¹, and nine tenths below 440, in a spectrum that reaches 675 and whose widest gap runs from 587 to 651. Half is carried by free paths of over 0.70 nm, in modes that hold 4.0% of the heat capacity. Half is carried by phonons that are faster than 1.3 km/s, and half by those that live longer than 0.55 ps. These medians follow whichever modes still carry the heat, so more scattering can raise them.", "By frequency, in steps of 100 cm⁻¹ from zero, the shares of the heat are 52, 21, 8, 7, 5 and 6%, with 1% above 600. By branch, counted from the lowest at each wavevector, the first 6 carry 3, 6, 5, 1, 0 and 3%, and the other 102 together 81%.", "These are the 8 modes with the largest shares of the heat on this mesh of 225 wavevectors, each with its number of equivalent wavevectors, its frequency, speed and lifetime, and their joint share: branch 3 at q = (0, 0, 1/3), ×2, 13 cm⁻¹, 3.4 km/s, 13 ps, 3.9%; branch 2 at q = (0, 1/5, 1/3), ×6, 23 cm⁻¹, 1.1 km/s, 5.5 ps, 1.6%; branch 2 at q = (1/5, 0, 0), ×6, 22 cm⁻¹, 1.2 km/s, 3.6 ps, 1.3%; branch 11 at q = (1/5, 1/5, 4/3), ×12, 56 cm⁻¹, 1.6 km/s, 1.9 ps, 1.2%; branch 11 at q = (1/5, 1/5, 1), ×12, 56 cm⁻¹, 1.5 km/s, 2.0 ps, 1.2%; branch 2 at q = (0, 0, 1/3), ×2, 7 cm⁻¹, 1.7 km/s, 16 ps, 1.1%; branch 1 at q = (0, 0, 1/3), ×2, 7 cm⁻¹, 1.7 km/s, 16 ps, 1.1%; branch 11 at q = (1/5, 1/5, 2/3), ×12, 56 cm⁻¹, 1.4 km/s, 2.1 ps, 1.1%. The modes nearest Γ also stand for the longer waves that the mesh misses, so their shares, and those of the lowest frequencies, depend on the mesh. The four-phonon rates are sampled at random, so the lifetime and share of a mode that is scattered mostly that way can be far off.", "It would be 10% higher without four-phonon scattering, the same with one isotope of each element, and the same by relaxation times. Tunnelling between modes gives 76% of it, or 0.56 W/(m K), which is left out of the shares of the heat above. In grains of 100 nm, whose walls scatter every phonon, it is 0.74 W/(m K), or 99% as much. That includes 0.56 W/(m K) of tunnelling, which was calculated again with the walls' scattering added to the modes' widths. Of the heat in those grains, tunnelling aside, half is carried below 94 cm⁻¹ and nine tenths below 444, and the lowest three branches carry 13%. With tunnelling, the conductivity within such a grain is 0.85 W/(m K) along a, 0.85 along b and 0.54 along c. Tunnelling isn't calculated again for the mean values without four-phonon scattering and with one isotope of each element, but is held at 0.56 W/(m K).", "By the fitted force constants, the lowest optical mode at Γ is 26 cm⁻¹, moving the atoms mostly along c, with 85% of its kinetic energy on Tl (80% on Tl1); and the lowest mode of the waves that double the cell, at q = (1/2, 0, 1/2), is 20 cm⁻¹, moving the atoms mostly along c, with 99% of its kinetic energy on Tl (87% on Tl1 and 11% on Tl3). Under 40 cm⁻¹ the fit can be off by tens of cm⁻¹, and can hide a weak instability. A mode can be low because its atoms are heavy, so these shares needn't show which atom is held most loosely.", "At 600 K its phonons are strongly damped. Heat then also shifts their frequencies, which is left out, and can change the value by a third or more.", "A separate calculation of its harmonic spectrum, by frozen waves, found no imaginary mode at its own wavevectors."]}, "run_times": {"this_property": ["Drawing of randomly displaced supercells: 3 s on 4 vCPUs (AMD EPYC).", "r²SCAN single point, 44 runs: from 11 s (108 atoms, 2 k-points) to 76 s (180 atoms, 6 k-points) on 16 vCPUs (AMD EPYC), summing to 16 min.", "r²SCAN DFPT permittivity and Born charges with their ground state (36 atoms, 25 k-points, further k-points of its own for the field's response): 26 s on 16 vCPUs (AMD EPYC).", "phono3py and FourPhonon, phonon Boltzmann transport with three-phonon scattering and randomly sampled four-phonon processes, after a fit of force constants to given forces (36 atoms, 225 three-phonon q-points): 7.3 min on 16 vCPUs (AMD EPYC).", "Together these used 6.4 vCPU-hours."]}}